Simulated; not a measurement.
{"material": "amorphous Ga₂₂Te₅₃S₂₅", "nominal_atomic_percent": {"Ga": 22.0, "S": 25.0, "Te": 53.0}, "how_its_cells_were_made": "A learned potential (a NEP) cooled 6 melts of about 100 atoms (starting temperature 1200 K) at 0.7 K/ps, under 0.3 GPa, and another, PET-MAD, annealed them. VASP, in r²SCAN+rVV10 without spin, then relaxed each glass's atoms and volume at 0 K. The melts were cooled under a load, which was chosen to bring six trial glasses near their measured densities. So fast a quench leaves more disorder than a real glass has, and the composition may really crystallise or unmix.", "caution": "Some of these results are doubtful; see the notes after them.", "cell": "Number 5 of 6. One cell's values scatter about the glass's.", "atoms_in_the_cell": {"Ga": 22, "S": 25, "Te": 53}, "structure": {"method": "A learned potential's quench, last relaxed in r²SCAN+rVV10 by our DFT code.", "cubic_cell_side_angstrom": 14.594, "positions_angstrom": {"Ga": [[2.53, 12.84, 7.1], [14.52, 6.22, 1.95], [2.54, 4.53, 4.67], [5.75, 4.66, 3.46], [3.89, 14.13, 3.86], [3.25, 5.12, 0.97], [13.53, 13.15, 7.11], [1.81, 14.56, 0.5], [5.78, 8.64, 2.46], [4.71, 7.23, 6.1], [3.69, 11.64, 1.41], [13.55, 3.87, 4.28], [6.87, 12.23, 3.16], [5.38, 0.12, 0.82], [12.1, 14.59, 10.26], [0.82, 0.82, 9.36], [0.97, 1.18, 5.68], [12.3, 0.28, 4.07], [10.56, 3.12, 10.59], [3.84, 10.57, 4.85], [12.32, 5.5, 8.14], [12.62, 1.97, 7.28]], "S": [[4.52, 3.61, 5.02], [11.84, 14.51, 7.87], [10.75, 7.09, 8.53], [5.54, 6.89, 3.98], [5.3, 0.97, 2.92], [5.97, 7.88, 0.35], [10.25, 0.98, 11.08], [0.28, 2.29, 7.56], [3.67, 9.7, 2.72], [11.33, 3.45, 8.36], [1.04, 2.84, 4.13], [3.68, 0.54, 14.02], [2.12, 5.93, 2.86], [0.73, 13.23, 8.53], [5.16, 12.45, 4.77], [3.03, 0.26, 5.94], [4.79, 9.42, 6.48], [14.23, 14.02, 5.05], [11.99, 2.34, 5.09], [12.96, 4.65, 2.29], [13.89, 1.2, 10.92], [2.3, 13.2, 2.43], [1.79, 11.39, 5.47], [5.19, 4.17, 1.37], [5.83, 12.39, 1.1]], "Te": [[0.31, 6.46, 13.97], [2.27, 6.18, 6.78], [1.82, 3.85, 13.85], [0.73, 12.69, 13.53], [4.36, 11.89, 8.69], [3.6, 7.48, 14.28], [11.41, 9.04, 3.24], [13.9, 8.47, 9.69], [7.64, 12.88, 12.21], [12.78, 10.7, 6.83], [13.27, 6.05, 5.76], [7.77, 8.41, 11.45], [7.69, 0.25, 8.7], [6.13, 10.56, 12.04], [8.41, 3.11, 6.21], [7.5, 8.98, 8.78], [3.83, 4.75, 8.72], [3.11, 11.3, 13.47], [3.7, 6.16, 11.61], [6.04, 3.14, 13.16], [11.73, 12.82, 13.4], [13.26, 9.03, 13.79], [6.52, 2.96, 10.44], [8.24, 14.38, 3.56], [7.81, 12.56, 7.14], [0.69, 9.65, 7.36], [11.11, 6.9, 12.19], [8.57, 4.75, 10.27], [12.28, 0.29, 1.55], [0.04, 10.57, 1.05], [0.03, 1.86, 0.67], [9.21, 7.26, 6.62], [9.3, 11.19, 8.97], [12.15, 4.31, 12.43], [10.55, 7.4, 0.25], [10.37, 3.38, 14.44], [1.3, 9.4, 11.46], [12.2, 12.02, 10.81], [10.44, 12.98, 4.61], [14.17, 8.57, 3.23], [7.51, 1.1, 14.23], [8.52, 5.38, 0.06], [10.52, 5.67, 4.64], [7.87, 9.87, 3.39], [3.61, 8.6, 10.21], [6.16, 1.66, 6.93], [3.32, 1.39, 9.71], [3.98, 13.56, 10.88], [14.26, 5.71, 9.88], [9.31, 11.77, 14.13], [6.22, 6.01, 7.85], [11.98, 11.75, 2.46], [8.26, 3.86, 3.52]]}}, "density": {"method": "The volume that VASP's r²SCAN+rVV10 gave after the learned potential's quench.", "known_error": "It was about 4% under the measured density in 32 chalcogenide glasses and films.", "g_per_cm3": 4.86}, "thermal_conductivity": {"method": "Calculated by the harmonic theory of Allen and Feldman, in r²SCAN+rVV10 without spin, by our plane-wave PAW DFT code. That relaxed the cell's atoms again at its volume, to 0.003 eV/Å, and found its force constants by perturbation theory, at 420 eV and Γ. They were interpolated to 4×4×4 wavevectors. The long-ranged forces of the Born charges are left out in this cell, where the filled and empty levels at that k-point, which may be a defect's, lie within 0.5 eV, and the levels there are smeared by 0.05 eV. A mode's diffusivity sums its couplings to the others by the heat flux, and we gave that sum's delta function a Gaussian's standard deviation of 0.38 meV, which is four spacings of the lower half of the modes. The modes have Bose–Einstein statistics, and the structure is frozen at every temperature. Anharmonicity, the long free paths of sound waves, any electrons' heat and a film's interfaces are left out.", "known_error": "It usually reads low, and it failed its check on changes. For about 35 chalcogenide glasses and films at room temperature, it gave a median of about 0.75 of the measured value, and 0.6 to 1.15 for eight in ten. Most bulk selenides read about 0.7, as did Ge₂Sb₂Te₅, the best-measured film, while one laboratory's films and two Te-rich glasses mostly read high. It followed the changes among bulk Ge–Ga–Se glasses, but among like tellurides it did worse than assuming none. Other temperatures are unchecked, and many such glasses soften or crystallise below 600 K.", "at_300_k_w_per_m_k": 0.131, "along_x_y_and_z_at_300_k_w_per_m_k": [0.126, 0.146, 0.12], "by_temperature_w_per_m_k": {"100 K": 0.12, "150 K": 0.126, "200 K": 0.129, "250 K": 0.13, "300 K": 0.131, "400 K": 0.131, "500 K": 0.132, "600 K": 0.132}}, "notes_on_the_results": {"caution": ["Some or all of this glass's cells have partly unmixed, into domains about as wide as a cell. So the values can depend on the cell's size, and needn't be a uniform glass's. "]}, "run_times": ["r²SCAN+rVV10 relaxation, perturbation theory and Allen–Feldman sums in our DFT code (100 atoms): 3,725 s on 16 vCPUs (AMD EPYC)."]}